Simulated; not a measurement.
{"formula": "HoN", "space_group": "Fm-3m", "property": "relaxed structure and ground state", "method": {"name": "r²SCAN+D4", "program": "our DFT code", "in_general": "The crystal is relaxed with density functional theory in our DFT code, a plane-wave PAW code, using r²SCAN+D4, with spin. That is r²SCAN, a meta-GGA functional, with the D4 correction for dispersion forces. DFT starts from a learned potential's guess (PET-MAD or PET-OMat) where that lies near the starting structure, and from the starting structure too where the guess goes far. A few collinear magnetic orders are tried wherever a moment survives, and the relaxation keeps the starting symmetry unless such an order lowers it. All this is at 0 K, for perfectly ordered crystals, without zero-point energy, spin–orbit coupling or a Hubbard U. D4 adds an attraction between pairs of atoms, whose strength goes by their elements, their numbers of neighbours and their estimated charges, and a term for triples. For many elements the pairs' strength can change abruptly with the number of neighbours, which put steps of up to 40 meV per atom in the energies of their measured crystals as we scaled the cells. Such steps turned up with Be, Na, Mg, K, Ca, Cr, Mn, Fe, Co, Ni, Rb, Sr, Tc, Ru, Pd, In, Sn, Cs, Ba, Eu, Re, Os, Tl and Pb, though seldom with some of them. Smaller ones, of up to about 7 meV per atom, also turned up with some of the other elements, most often Mo and W.", "caveats": ["Holding 4f in the core leaves false steps in formation energy. Beyond La's own error against measurement, our sesquioxides in plain r²SCAN are bound too weakly by 0.4 eV for each Pr, 0.25 for Nd and 0.1 for Sm, and too strongly by up to 0.1 for Tb to Er and 0.2 for Tm.", "The steps are smaller in alloys. The energy above competing phases mostly cancels these steps. A frozen 4f shell overstates the lanthanides' contraction. In our r²SCAN tests against measured cells, insulators' volumes were typically 2% too large with Pr or Nd and 1 to 2% too small with Dy to Tm, against 0.5% too large with Y, La or Lu.", "Our PAW files hold the 4f electrons of Ho in the core, as those of a trivalent ion, so its 4f moments and levels are left out unless a method treats that shell by name."]}, "notes": ["Ho is calculated as trivalent, with its 4f electrons held in the core, so their moment and levels are left out. Its PAW file is pslibrary's, regenerated by Quantum ESPRESSO 7.5's atomic code with an added f projector that was set by agreement with VASP.", "Holding 4f in the core leaves false steps in formation energy. Beyond La's own error against measurement, our sesquioxides in plain r²SCAN are bound too weakly by 0.4 eV for each Pr, 0.25 for Nd and 0.1 for Sm, and too strongly by up to 0.1 for Tb to Er and 0.2 for Tm. Gd's and Lu's, with 4f in the valence, are 0.15 and 0.2 too weak on that scale. The steps are smaller in alloys. The energy above competing phases mostly cancels these steps. A frozen 4f shell overstates the lanthanides' contraction. In our r²SCAN tests against measured cells, insulators' volumes were typically 2% too large with Pr or Nd and 1 to 2% too small with Dy to Tm, against 0.5% too large with Y, La or Lu."], "values": {"volume_Å3_per_atom": 14.16, "density_g_per_cm3": 10.49, "formation_energy_eV_per_atom": -2.106, "band_gap_eV": 0.39, "least_direct_gap_eV": 0.79, "magnetic_order_without_4f_moments": "none"}, "structure": {"cell": {"a": 4.839}, "sites": [["Ho", "4a", 0, 0, 0], ["N", "4b", 0.5, 0.5, 0.5]], "relaxed_in": "r²SCAN+D4", "starting_structure": "a measured one from the Crystallography Open Database", "before_relaxation": {"space_group": "Fm-3m", "cell": {"a": 4.87}, "sites": [["Ho", "4a", 0, 0, 0], ["N", "4b", 0.5, 0.5, 0.5]]}}, "measured": ["Measured at an unlisted temperature: a = 4.870 Å (Child et al., Physical Review 131, 922, 1963; COD 1537714). The relaxed volume is 1.9% smaller."], "notes_on_the_results": {"notes": ["Relaxed HoN: space group Fm-3m, 2 atoms in the primitive cell, 14.16 Å³ per atom, 10.49 g/cm³", "Neighbours: Ho has 6 N at 2.42 Å and 12 Ho at 3.42 Å [HoN₆ octahedron]. N has 6 Ho at 2.42 Å.", "Formation energy: −2.106 eV per atom, from hcp Ho (space group P6_3/mmc, with weak ferromagnetic 5d moments in r²SCAN+D4) and N₂ molecules.", "Magnetism: no moments survive from a start with parallel spins. Ho's 4f moment is left out, since its 4f electrons are held in the core.", "Band gap (r²SCAN+D4): 0.39 eV, indirect, from Γ to X. The least direct gap is 0.79 eV, at X."]}, "run_times": {"this_calculation": ["Our DFT code, r²SCAN+D4 single point, 3 runs (2 atoms): from 1 s (7×7×7 k-mesh, spin-polarised) to 1 s (11×11×11 k-mesh) on 4 vCPUs (AMD EPYC), summing to 3 s.", "Our DFT code, r²SCAN+D4 relaxation (2 atoms, 9×9×9 k-mesh, 4 steps): 2 s on 4 vCPUs (AMD EPYC).", "Our DFT code, r²SCAN+D4 single point with band energies, 2 runs (2 atoms, 9×9×9 k-mesh): 1 s (bands at 146 k-points) and 1 s (bands at 5 k-points) on 4 vCPUs (AMD EPYC).", "Together these used 28 vCPU-seconds."]}}